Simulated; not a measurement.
{"formula": "Rb2BaUTe4", "space_group": "P2/m", "property": "a calculation that gave no result", "of": {"calculation": "a calculation of field gradients", "settings": {"element": "Rb", "spin_orbit": false}}, "method": {"name": "a calculation of field gradients, for the crystal as relaxed in r²SCAN+rVV10", "program": "dft"}, "notes": ["The remaining notes are on the crystal's structure and ground state.", "A partly filled 5f shell has several states in r²SCAN, and a calculation can end in one that is up to 0.1 eV per atom above the lowest, with another gap and another ranking of the magnetic orders.", "The ground state's moments on uranium are the spins alone, without the orbital moments that spin–orbit coupling brings. The real moments on uranium, and their order, may be quite different, or they may vanish.", "Spin–orbit coupling, which is left out, splits the 5f bands of uranium, and may change the band gap markedly.", "r²SCAN+rVV10 can choose the wrong magnetic order, or give one to a crystal that really has none."], "caution": "The crystal's structure or ground state is in some doubt; see the notes after the results.", "structure": {"cell": {"a": 8.372, "b": 4.746, "c": 8.784, "beta": 107.77}, "sites": [["Rb", "1a", 0, 0, 0], ["Rb", "1e", 0.5, 0.5, 0], ["Ba", "1f", 0, 0.5, 0.5], ["U", "1g", 0.5, 0, 0.5], ["Te", "2m", 0.2731, 0, 0.7121], ["Te", "2n", 0.2903, 0.5, 0.296]], "relaxed_in": "r²SCAN+rVV10", "starting_structure": "a calculated one from the Alexandria database"}, "ground_state": {"method": "r²SCAN+rVV10", "program": "dft", "energy_above_hull_meV_per_atom": 15, "magnetic_order": "antiferromagnetic"}, "notes_on_the_results": {"notes": ["The electrons settled in another state when they were calculated again.", "The remaining notes are on the crystal's structure and ground state.", "In r²SCAN+rVV10, a gap as narrow as this crystal's is often half the real one, or less."]}, "run_times": {"this_calculation": ["r²SCAN+rVV10 single point with electric field gradients, 3 runs (16 atoms, 144 k-points, spin-polarised): 4.3 to 5.5 min each on 16 vCPUs (Intel Xeon), summing to 14 min."]}}